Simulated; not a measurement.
{"formula": "AuGaSe2", "space_group": "I-42m", "property": "electric field gradients and quadrupole couplings", "method": {"name": "r²SCAN+rVV10", "program": "dft", "known_error": "These runs use's own PAW data, which differ from the ground state's."}, "notes": ["The gradients are for atoms at rest. Vzz is the tensor's principal value of largest size. A coupling is the size of eQVzz/h, for the isotope's tabulated quadrupole moment Q (Stone, IAEA, INDC(NDS)-0833, 2021).", "Spin–orbit coupling is left out, which can move the gradients at and beside Au. In our tests it moved some heavy elements' by next to nothing, and Bi's in Bi₂Se₃ by over half.", "The remaining notes are on the crystal's structure and ground state.", "The gap in r²SCAN+rVV10 is typically 20 to 30% too narrow, by our tests."], "values": {"sites": {"Au": {"Vzz_1e21_V_per_m2": -50.3, "asymmetry": 0.55, "Vzz_axis": "at right angles to c (towards a neighbouring Se)", "isotope": "197Au", "quadrupole_coupling_size_MHz": 666, "highest_NQR_line_MHz": 349}, "Ga": {"Vzz_1e21_V_per_m2": 0.99, "asymmetry": 0.0, "isotope": "69Ga", "quadrupole_coupling_size_MHz": 4.08, "highest_NQR_line_MHz": 2.04}, "Se": {"Vzz_1e21_V_per_m2": 11.7, "asymmetry": 0.53}}}, "structure": {"cell": {"a": 5.609, "c": 13.138}, "sites": [["Au", "4e", 0, 0, 0.1064], ["Ga", "4d", 0, 0.5, 0.25], ["Se", "8i", 0.2023, 0.2023, 0.3616]], "relaxed_in": "r²SCAN+rVV10", "starting_structure": "a calculated one from the Open Quantum Materials Database"}, "ground_state": {"method": "r²SCAN+rVV10", "program": "dft", "energy_above_hull_meV_per_atom": 84, "magnetic_order": "none"}, "notes_on_the_results": {"notes": ["By Löwdin's projections in the DFT code, Au's d orbitals hold 9.71 electrons, and dxy + dx²−y² − (dxz + dyz)/2 − dz² is +0.19, with z along the axis of Vzz. These counts move charge from anions to cations, so they compare only between sites with like neighbours, and to about 0.03 electron. A positive imbalance makes Vzz more positive, but uneven p orbitals, which aren't counted, often outweigh it.", "The gradient at Au is less sure than the known error says. Those of linear gold(I) were 11 to 38% too small, and those of square-planar gold(III) up to 1.9 mm/s off, most of all where the measured one is near zero."]}, "run_times": {"this_property": ["r²SCAN+rVV10 single point with electric field gradients (8 atoms, 200 k-points): 12 s on 4 vCPUs (Intel Xeon).", "r²SCAN+rVV10 single point (8 atoms, 200 k-points): 23 s on 4 vCPUs (AMD EPYC).", "Together these used 2.3 vCPU-minutes."]}}